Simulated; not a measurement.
{"series": "CH3N(CH3)CH2C(CH2)O* → CH3N(CH3)CHC(CH2)O* + H*, on the clean faces of conductors", "what_changes": "the face", "about": "These values are gathered from the members' own records, and the series may have further members that aren't given here. A pair of members is compared in the methods that have both. The methods disagree on it if two put it in opposite orders, each by more than any stated margin, and it's otherwise too close to tell if one is within that margin. Signs are counted likewise. A percentage is null where the mean size is within the margin. Agreement between methods doesn't show that they're right.", "quantities": [{"quantity": "the reaction's energy, in eV", "methods_and_checks": ["Plane-wave PAW DFT. rev-vdW-DF2 made the structures and vibrations, from starts that learned potentials proposed, and r²SCAN+rVV10, optB88-vdW and RPBE are single points on those structures. optB88-vdW is close kin to rev-vdW-DF2, so their agreement shows little, and RPBE has no dispersion, so it binds large fragments too weakly. A star marks what is adsorbed. Each fragment is alone in its cell on a clean face, where a film that grows is crowded and rough. Energies are electronic, with no zero-point energy unless they say so. Against 9 binding energies of H, O and small molecules on Ru, Rh and Ir, derived from measurements, the mean absolute error was 0.33 eV (29% of the mean size) in rev-vdW-DF2, 0.49 (43%) in r²SCAN+rVV10, 0.33 (29%) in optB88-vdW and 0.29 (25%) in RPBE. In rev-vdW-DF2, all of them were too strong. RPBE's error is mostly that of NH₃ and two alkanes, which it binds too weakly or not at all. In rev-vdW-DF2, 7 differences between them of over 0.2 eV (0.61 on average) were 25% off, and 100% had the right sign. So rev-vdW-DF2 missed our pass mark (0.2 eV and 25%, with differences under 50% off and 85% right in sign). Trends between faces are barely tested. No measured case had a halogen, a precursor or a large ligand, or was on Mo or a compound."], "members": [{"member": "Cu(111)", "rev-vdW-DF2": 0.41, "r²SCAN+rVV10": 0.46, "optB88-vdW": 0.45, "RPBE": 0.28}, {"member": "NiSi(010)", "rev-vdW-DF2": -0.56, "r²SCAN+rVV10": -0.74, "optB88-vdW": -0.53, "RPBE": -0.54}, {"member": "δ-Ni₂Si(100)", "rev-vdW-DF2": 0.41, "r²SCAN+rVV10": 0.44, "optB88-vdW": 0.5, "RPBE": 0.4}], "agreement": {"margin": 0.05, "all methods but RPBE": {"on_each_member's_sign": {"agree": 3, "disagree": 0}, "on_each_pair's_order": {"agree": 2, "disagree": 0, "too_close_to_tell": 1}}, "all methods": {"on_each_member's_sign": {"agree": 3, "disagree": 0}, "on_each_pair's_order": {"agree": 2, "disagree": 0, "too_close_to_tell": 1}}, "r²SCAN+rVV10 against rev-vdW-DF2": {"on_each_member's_sign": {"agree": 3, "disagree": 0}, "on_each_pair's_order": {"agree": 2, "disagree": 0, "too_close_to_tell": 1}, "mean_difference": -0.0333, "mean_absolute_difference_as_percent_of_the_mean_size": 18.8, "mean_absolute_difference_in_changes_between_members_as_percent_of_their_mean_size": 23.7}, "optB88-vdW against rev-vdW-DF2": {"on_each_member's_sign": {"agree": 3, "disagree": 0}, "on_each_pair's_order": {"agree": 2, "disagree": 0, "too_close_to_tell": 1}, "mean_difference": 0.0533, "mean_absolute_difference_as_percent_of_the_mean_size": 11.6, "mean_absolute_difference_in_changes_between_members_as_percent_of_their_mean_size": 6.2}, "RPBE against rev-vdW-DF2": {"on_each_member's_sign": {"agree": 3, "disagree": 0}, "on_each_pair's_order": {"agree": 2, "disagree": 0, "too_close_to_tell": 1}, "mean_difference": -0.04, "mean_absolute_difference_as_percent_of_the_mean_size": 11.6, "mean_absolute_difference_in_changes_between_members_as_percent_of_their_mean_size": 15.5}}}, {"quantity": "the barrier, as the rise from the reactants to the highest of them, the top and the products, in eV", "methods_and_checks": ["Plane-wave PAW DFT. rev-vdW-DF2 made the structures and vibrations, from starts that learned potentials proposed, and r²SCAN+rVV10, optB88-vdW and RPBE are single points on those structures. optB88-vdW is close kin to rev-vdW-DF2, so their agreement shows little, and RPBE has no dispersion, so it binds large fragments too weakly. A star marks what is adsorbed. Each fragment is alone in its cell on a clean face, where a film that grows is crowded and rough. Energies are electronic, with no zero-point energy unless they say so. Against 15 barriers of small molecules on Ru, Rh, Ir and NiAl, derived from measurements (three are those of functionals that match molecular beams, one of them RPBE), the mean absolute error was 0.41 eV (46% of the mean size) in rev-vdW-DF2, 0.50 (55%) in r²SCAN+rVV10, 0.35 (39%) in optB88-vdW and 0.16 (18%) in RPBE. On average rev-vdW-DF2 put the 7 from the gas 0.56 eV (77%) too low, the 5 splittings on the surface 0.29 eV (31%) too low and the 3 recombinations 0.28 eV (22%) too high. In rev-vdW-DF2, 29 differences between them of over 0.2 eV (0.87 on average) were 58% off, and 86% had the right sign. So rev-vdW-DF2 missed our pass mark (0.2 eV and 25%, with differences under 50% off and 85% right in sign). RPBE met it. Trends between faces are barely tested. No measured case had a halogen, a precursor or a large ligand, or was on Mo or a silicide."], "members": [{"member": "Cu(111)", "rev-vdW-DF2": 0.9, "r²SCAN+rVV10": 1.07, "optB88-vdW": 0.92, "RPBE": 0.67}, {"member": "NiSi(010)", "rev-vdW-DF2": 0.68, "r²SCAN+rVV10": 0.8, "optB88-vdW": 0.7, "RPBE": 0.37}, {"member": "δ-Ni₂Si(100)", "rev-vdW-DF2": 1.15, "r²SCAN+rVV10": 1.26, "optB88-vdW": 1.2, "RPBE": 0.9}], "agreement": {"margin": 0.05, "all methods but RPBE": {"on_each_member's_sign": {"agree": 3, "disagree": 0}, "on_each_pair's_order": {"agree": 3, "disagree": 0}}, "all methods": {"on_each_member's_sign": {"agree": 3, "disagree": 0}, "on_each_pair's_order": {"agree": 3, "disagree": 0}}, "r²SCAN+rVV10 against rev-vdW-DF2": {"on_each_member's_sign": {"agree": 3, "disagree": 0}, "on_each_pair's_order": {"agree": 3, "disagree": 0}, "mean_difference": 0.133, "mean_absolute_difference_as_percent_of_the_mean_size": 14.7, "mean_absolute_difference_in_changes_between_members_as_percent_of_their_mean_size": 12.8}, "optB88-vdW against rev-vdW-DF2": {"on_each_member's_sign": {"agree": 3, "disagree": 0}, "on_each_pair's_order": {"agree": 3, "disagree": 0}, "mean_difference": 0.03, "mean_absolute_difference_as_percent_of_the_mean_size": 3.3, "mean_absolute_difference_in_changes_between_members_as_percent_of_their_mean_size": 6.4}, "RPBE against rev-vdW-DF2": {"on_each_member's_sign": {"agree": 3, "disagree": 0}, "on_each_pair's_order": {"agree": 3, "disagree": 0}, "mean_difference": -0.263, "mean_absolute_difference_as_percent_of_the_mean_size": 28.9, "mean_absolute_difference_in_changes_between_members_as_percent_of_their_mean_size": 17.0}}}]}